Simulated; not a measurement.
{"title": "AsH₃(g) → AsH₂* + H*, at the two atoms of one dimer (bare Si and bare Si) on Si(001)-2×1, with one Sb atom in the nearest like top site that isn't bonded to the site", "sort": "dissociative adsorption", "process": "epitaxy on Si from the vapour, or its doping, pretreatment or contamination", "equation": "AsH₃(g) → AsH₂* + H*", "surface": "Si(001)-2×1, with one Sb atom in the nearest like top site that isn't bonded to the site: rows of dimers, eight to a cell. It is clean. The site is the two atoms of one dimer (Si and Si), which are bare. In the equation, * marks a group on the surface.", "molecules": ["arsine"], "series": [{"series": "dissociative adsorption, as a guest atom changes (reaction: AsH₃(g) → AsH₂* + H*; crystal: Si; face: (001)-2×1; cover of the other sites: none; at the two atoms of one dimer (bare Si and bare Si))", "what_changes": "a guest atom", "here": "with one Sb atom in the nearest like top site that isn't bonded to the site"}, {"series": "dissociative adsorption, as the reaction changes (crystal: Si; face: (001)-2×1; cover of the other sites: none; a guest atom: with one Sb atom in the nearest like top site that isn't bonded to the site; at the two atoms of one dimer (bare Si and bare Si))", "what_changes": "the reaction", "here": "AsH₃(g) → AsH₂* + H*"}], "method": {"slab": "The slab has 7 atomic layers, and was built at the bulk's r²SCAN+rVV10 lattice constants. Its lowest two layers are held, as is the underside's ending of H. The top's reconstruction and cover were chosen, and weren't tested against others. For this record DFT relaxed all but the 64 held atoms of the slab's 144 (Si₁₁₁SbH₃₂), in a periodic cell of 15.37 by 15.37 Å at 90° (2.36 nm²) that is 25 Å high.", "dft": "Plane-wave PAW DFT in our DFT code, with a cutoff of 510 eV (around which the plane waves fade out), the single k-point (0.25, 0.25), Gaussian smearing of 0.02 eV and a dipole correction. Each gas is one molecule in a box, at the same cutoff. Structures were converged on r²SCAN+rVV10's own forces, to 0.03 eV/Å unless a doubt says otherwise, by our optimiser, in which a learned potential only chooses the next point. Each energy is then a single point with a search for lower electronic states, magnetic ones included. The values in HSE06-D3(BJ), rev-vdW-DF2 and RPBE are such single points on r²SCAN+rVV10's structures, and not those methods' own minima or saddles. RPBE has no dispersion term, so can put a state that dispersion binds, as it does a large adsorbed molecule, far too high.", "search": "Paths were searched with the potential PET-MAD (PET-MAD-S 1.6, learned from r²SCAN without spin), with D3(BJ) added. From 2 choices of reacting atoms it relaxed 216 poses with the bonds half made, tried to climb from 26 of them to saddles, and drove the bonds from 20 other starts, and found 29 paths, repeats included. Some of those tries were on this slab with its other bare atoms of group IV capped by H, since the potential can let them catch the fragments. A saddle from there was only a first guess on the bare slab. 2 of the lowest paths were then tried in DFT. The record gives one that runs downhill from the gas if there is one, and otherwise the lowest, preferring those without side reactions. Each saddle has a negative curvature in DFT, and was followed down on both sides. A lower path, or another reaction altogether, may exist. Any barrier between the gas and the path's start wasn't searched for in DFT.", "zero_point_terms": "They are harmonic, from the vibrations of 10 atoms at and around the reacting bonds, with all the others held. Each is for r²SCAN+rVV10's own states, and needn't suit a method whose value is between others.", "warnings": "The optimiser's points go through the program's interface for dynamics, which can warn of a trajectory's energy whenever the search jumps to an unrelated structure. A real change of electronic state at a given structure shows against its single point, and is then listed as a doubt."}, "known_errors": ["This sort of step missed our check against measurements. Against 3 measured activation energies of hydrides' and HCl's sticking on Si(001) and Ge(001), with zero-point terms added and the lowest of our mechanisms for each, r²SCAN+rVV10 was off by 0.33 eV on average (98% of their mean size), and too low in each. On the same structures the error was 0.26 eV (77%) in HSE06-D3(BJ), 0.21 eV (62%) in rev-vdW-DF2, 0.19 eV (57%) in RPBE. An apparent activation energy of sticking is only a rough measure of the saddle's energy from the gas.", "In 94 random steps of this kind, a second search with two to four times the tries found a path more than 0.1 eV lower, or one with no barrier, in 6, where barriers averaged 1.0 eV. Six slower ones hadn't ended, and neither search can find a mechanism that wasn't among its routes.", "On our structures, mostly of non-metals, VASP's single points repeated 133 of r²SCAN+rVV10's barriers to 0.008 eV on average (1% of their mean size), and 159 reaction energies to 0.012 eV (1%). A finer k-mesh moved such values by under 0.01 eV on average (under 1%), and by 0.17 eV at most.", "Energies are electronic ones, extrapolated to no smearing, with no zero-point, thermal or entropy terms and no spin–orbit coupling. They hold for this slab and coverage, and the slab's size wasn't varied for this case."], "reacting_bonds": {"site_and_mechanism": "AsH₂ goes to a surface Si atom and H to the other", "bonds_to_form": ["As145–Si11", "H146–Si12"], "bonds_to_break": ["As145–H146"]}, "outcome": "One saddle was found on the path.", "values": [{"quantity": "barrier", "definition": "The energy of the saddle less that of the path's start.", "eV": {"r²SCAN+rVV10": 0.54, "HSE06-D3(BJ)": 0.61, "rev-vdW-DF2": 0.52, "RPBE": 0.5}, "agreement": "The slab's 3 methods with dispersion span 0.09 eV, or 17% of r²SCAN+rVV10's value.", "zero_point_term_to_add_eV": {"r²SCAN+rVV10": -0.08}}, {"quantity": "saddle's energy from the gas", "definition": "The energy of the saddle less that of the reactants apart. It's negative where the saddle lies below the gas's level.", "eV": {"r²SCAN+rVV10": -0.4, "HSE06-D3(BJ)": -0.54, "rev-vdW-DF2": -0.27, "RPBE": 0.14}, "agreement": "The slab's 3 methods with dispersion agree on the sign, and span 0.27 eV, or 68% of r²SCAN+rVV10's value. RPBE, without dispersion, has the opposite sign to r²SCAN+rVV10.", "zero_point_term_to_add_eV": {"r²SCAN+rVV10": -0.01}}, {"quantity": "reverse barrier", "definition": "The energy of the saddle less that of the path's end.", "eV": {"r²SCAN+rVV10": 2.17, "HSE06-D3(BJ)": 2.13, "rev-vdW-DF2": 2.06, "RPBE": 2.05}, "agreement": "The slab's 3 methods with dispersion span 0.11 eV, or 5% of r²SCAN+rVV10's value.", "zero_point_term_to_add_eV": {"r²SCAN+rVV10": -0.07}}, {"quantity": "adsorption energy", "definition": "The energy of the path's start less that of the reactants apart. It's negative where the gas binds. In that state Si11–As145 formed already, though none of the step's bonds has parted. Only places near the reacting sites were searched.", "eV": {"r²SCAN+rVV10": -0.94, "HSE06-D3(BJ)": -1.16, "rev-vdW-DF2": -0.79, "RPBE": -0.36}, "agreement": "The slab's 3 methods with dispersion agree on the sign, and span 0.37 eV, or 39% of r²SCAN+rVV10's value. RPBE, without dispersion, has the same sign as r²SCAN+rVV10.", "zero_point_term_to_add_eV": {"r²SCAN+rVV10": 0.07}}, {"quantity": "reaction energy", "definition": "The energy of the path's end less that of the reactants apart. It's negative where the step releases energy. The product is the minimum in which this path ends, and may not be the lowest.", "eV": {"r²SCAN+rVV10": -2.58, "HSE06-D3(BJ)": -2.67, "rev-vdW-DF2": -2.33, "RPBE": -1.91}, "agreement": "The slab's 3 methods with dispersion agree on the sign, and span 0.34 eV, or 13% of r²SCAN+rVV10's value. RPBE, without dispersion, has the same sign as r²SCAN+rVV10.", "zero_point_term_to_add_eV": {"r²SCAN+rVV10": 0.06}}], "rate_constants": {"about": "log₁₀ of rates in s⁻¹ over one saddle at one site, by harmonic transition-state theory. Each takes its method's energies, and r²SCAN+rVV10's quantum vibrations of the atoms that the zero-point terms cover, with those under 50 cm⁻¹ raised to that. The spread is that of the methods with dispersion. It isn't the whole error, since tunnelling, other paths, anharmonic motion and the other atoms' entropy are left out. None is given where a barrier is too low for the theory, or from a molecule that the method binds by under 3kT. They haven't been checked against measurements, and aren't rates of growth or etching.", "tables": [{"of": "From the gas over the saddle. It's for a free site and an ideal gas at 1 Torr, and holds while adsorbed molecules mostly desorb again. None is given where they would mostly fill the site.", "rates": [{"celsius": 400, "log10_per_second": {"r²SCAN+rVV10": null, "HSE06-D3(BJ)": null, "rev-vdW-DF2": 4.0, "RPBE": 1.0}}, {"celsius": 600, "log10_per_second": {"r²SCAN+rVV10": 4.5, "HSE06-D3(BJ)": null, "rev-vdW-DF2": 3.7, "RPBE": 1.3}}, {"celsius": 800, "log10_per_second": {"r²SCAN+rVV10": 4.2, "HSE06-D3(BJ)": null, "rev-vdW-DF2": 3.5, "RPBE": 1.6}}, {"celsius": 1000, "log10_per_second": {"r²SCAN+rVV10": 4.0, "HSE06-D3(BJ)": 4.5, "rev-vdW-DF2": 3.5, "RPBE": 1.8}, "spread_in_decades": 1.0}]}, {"of": "From the path's start over the saddle. The molecule can desorb instead, so this doesn't rank gases by how readily they react.", "rates": [{"celsius": 400, "log10_per_second": {"r²SCAN+rVV10": 9.1, "HSE06-D3(BJ)": 8.5, "rev-vdW-DF2": 9.2, "RPBE": 9.4}, "spread_in_decades": 0.7}, {"celsius": 600, "log10_per_second": {"r²SCAN+rVV10": 9.9, "HSE06-D3(BJ)": 9.5, "rev-vdW-DF2": 10.0, "RPBE": 10.2}, "spread_in_decades": 0.5}, {"celsius": 800, "log10_per_second": {"r²SCAN+rVV10": 10.4, "HSE06-D3(BJ)": 10.1, "rev-vdW-DF2": 10.5, "RPBE": 10.6}, "spread_in_decades": 0.4}, {"celsius": 1000, "log10_per_second": {"r²SCAN+rVV10": 10.8, "HSE06-D3(BJ)": 10.5, "rev-vdW-DF2": 10.9, "RPBE": null}, "spread_in_decades": 0.4}]}, {"of": "Backwards from the path's end over the saddle.", "rates": [{"celsius": 400, "log10_per_second": {"r²SCAN+rVV10": -2.9, "HSE06-D3(BJ)": -2.5, "rev-vdW-DF2": -2.0, "RPBE": -1.9}, "spread_in_decades": 0.9}, {"celsius": 600, "log10_per_second": {"r²SCAN+rVV10": 0.8, "HSE06-D3(BJ)": 1.1, "rev-vdW-DF2": 1.5, "RPBE": 1.5}, "spread_in_decades": 0.7}, {"celsius": 800, "log10_per_second": {"r²SCAN+rVV10": 3.1, "HSE06-D3(BJ)": 3.3, "rev-vdW-DF2": 3.7, "RPBE": 3.7}, "spread_in_decades": 0.6}, {"celsius": 1000, "log10_per_second": {"r²SCAN+rVV10": 4.7, "HSE06-D3(BJ)": 4.9, "rev-vdW-DF2": 5.2, "RPBE": 5.2}, "spread_in_decades": 0.5}]}]}, "notes": ["In the potential, 1 of the 29 paths that were found reached the product with no saddle.", "HSE06-D3(BJ)'s values are less sure, since the program warned of the surface before the step, the path's start, the saddle and the path's end (dispersion reference change)."], "states": {"about": "All of these are r²SCAN+rVV10's, unless a key names another method. An atom's number is its place in the cell, and a bonded neighbour is any atom within about 1.3 times the sum of the covalent radii, which at a saddle can be a mere contact. Energies count from the surface before the step, with any arriving gas far away. An imaginary wavenumber is from DFT's curvature along a direction that the optimiser's model gave, so its size is a lower limit. Stiff vibrations are the harmonic ones above 1300 cm⁻¹, of the atoms around the reacting bonds alone. Bader's charges are left out where their basins were doubtful, and on a slab with covalent bonds between like atoms, where their signs can mislead. Löwdin's are on another scale, and are too positive by the electrons that their orbitals miss, as their mean shows. Atoms' moments are Hirshfeld's. A slab's gap and edges are those of the whole thin slab at its k-points, surface states and underside included, so they aren't the material's own. Those points omit Γ, so they can overstate even the slab's gap, and serve only to compare states. Where a molecule has no bound empty level, its LUMO is a state of its box. The dipole is the whole cell's, and is positive where its positive end is on top.", "in_order": [{"state": "the surface before the step", "is": "a minimum", "bonded_neighbours_Å": {"Si11": "Si27 2.31, Si12 2.32, Si23 2.33", "Si12": "Si11 2.32, Si28 2.37, Si24 2.39"}, "loewdin_charges_e": {"Si11": 0.23, "Si12": -0.13, "mean of all atoms": 0.04}, "moments_muB": {"cell": 1.0, "Si8": 0.58}, "gap_eV": {"r²SCAN+rVV10": 0.5, "HSE06-D3(BJ)": 0.83}, "band_edges_from_the_vacuum_eV": {"r²SCAN+rVV10": {"highest_filled": -5.19, "lowest_empty": -4.69}, "HSE06-D3(BJ)": {"highest_filled": -5.32, "lowest_empty": -4.49}}, "dipole_e_Å": -0.27}, {"state": "the arriving gas", "is": "a molecule of AsH₃", "lengths_Å": {"As145–H146": 1.52}, "stiff_vibrations_per_cm": [2189, 2204, 2204], "bonded_neighbours_Å": {"As145": "H148 1.52, H147 1.52, H146 1.52", "H146": "As145 1.52"}, "loewdin_charges_e": {"As145": 0.09, "H146": 0.03, "mean of all atoms": 0.04}, "homo_lumo_gap_eV": {"r²SCAN+rVV10": 6.79, "HSE06-D3(BJ)": 6.85}}, {"state": "the path's start", "is": "a minimum", "energy_eV": -0.94, "lengths_Å": {"As145–Si11": 2.42, "H146–Si12": 4.34, "As145–H146": 1.5}, "stiff_vibrations_per_cm": [2108, 2256, 2278], "bonded_neighbours_Å": {"Si11": "Si23 2.35, Si27 2.35, Si12 2.42, As145 2.42", "Si12": "Si28 2.39, Si24 2.40, Si11 2.42", "As145": "H147 1.50, H146 1.50, H148 1.51, Si11 2.42", "H146": "As145 1.50"}, "loewdin_charges_e": {"Si11": 0.12, "Si12": -0.2, "As145": 0.43, "H146": 0.07, "mean of all atoms": 0.04}, "moments_muB": {"cell": 1.0, "Si8": 0.59}, "gap_eV": {"r²SCAN+rVV10": 0.43, "HSE06-D3(BJ)": 0.78}, "dipole_e_Å": 0.2}, {"state": "the saddle", "is": "a saddle", "energy_eV": -0.4, "lengths_Å": {"As145–Si11": 2.4, "H146–Si12": 2.19, "As145–H146": 1.63}, "angles_deg": {"H146–As145–Si11": 87, "As145–H146–Si12": 113}, "imaginary_wavenumber_per_cm": 830, "stiff_vibrations_per_cm": [1524, 2082, 2243], "bonded_neighbours_Å": {"Si11": "Si23 2.34, Si27 2.34, Si12 2.41, As145 2.40", "Si12": "Si28 2.37, Si24 2.38, Si11 2.41", "As145": "H147 1.50, H148 1.52, H146 1.63, Si11 2.40", "H146": "As145 1.63"}, "loewdin_charges_e": {"Si11": 0.1, "Si12": -0.17, "As145": 0.3, "H146": 0.06, "mean of all atoms": 0.04}, "moments_muB": {"cell": 1.0, "Si8": 0.59}, "gap_eV": {"r²SCAN+rVV10": 0.5, "HSE06-D3(BJ)": 0.85}, "dipole_e_Å": 0.14}, {"state": "the path's end", "is": "a minimum", "energy_eV": -2.58, "lengths_Å": {"As145–Si11": 2.38, "H146–Si12": 1.49, "As145–H146": 3.91}, "stiff_vibrations_per_cm": [2118, 2148, 2162], "bonded_neighbours_Å": {"Si11": "Si23 2.35, Si27 2.35, Si12 2.41, As145 2.38", "Si12": "H146 1.49, Si28 2.36, Si24 2.36, Si11 2.41", "As145": "H147 1.52, H148 1.53, Si11 2.38", "H146": "Si12 1.49"}, "loewdin_charges_e": {"Si11": 0.11, "Si12": 0.16, "As145": 0.02, "H146": -0.04, "mean of all atoms": 0.04}, "moments_muB": {"cell": 1.0, "Si8": 0.6}, "gap_eV": {"r²SCAN+rVV10": 0.57, "HSE06-D3(BJ)": 0.92}, "dipole_e_Å": -0.22}]}, "structures": {"about": "Positions in Å of the reacting groups and the atoms that hold them, with the vacuum along +z. The slab is periodic in its plane, so two bonded atoms may be printed a cell apart. The minima and saddles are r²SCAN+rVV10's.", "the path's start": "Si11 8.59 7.72 14.75; Si12 10.94 7.68 15.33; Si23 7.81 5.76 13.72; Si24 11.41 5.87 13.81; Si27 7.82 9.71 13.76; Si28 11.41 9.48 13.82; As145 7.32 7.76 16.82; H146 7.54 6.69 17.85; H147 7.48 9.00 17.64; H148 5.81 7.70 16.64", "the saddle": "Si11 8.49 7.71 14.77; Si12 10.87 7.68 15.18; Si23 7.79 5.74 13.73; Si24 11.42 5.83 13.79; Si27 7.80 9.72 13.79; Si28 11.44 9.52 13.80; As145 8.37 7.62 17.17; H146 9.96 7.31 17.14; H147 8.39 9.05 17.62; H148 7.24 7.07 18.04", "the path's end": "Si11 8.35 7.72 14.98; Si12 10.76 7.69 15.00; Si23 7.80 5.79 13.75; Si24 11.42 5.78 13.77; Si27 7.81 9.67 13.79; Si28 11.42 9.58 13.75; As145 7.49 7.55 17.19; H146 11.31 7.71 16.38; H147 7.53 9.06 17.37; H148 6.06 7.61 16.66"}, "run_times": ["relaxations with the learned potential PET-MAD and D3(BJ) (144 atoms): 40 s on 8 vCPUs (AMD EPYC).", "r²SCAN+rVV10 relaxation in our DFT code, with the learned potential PET-MAD choosing the steps, 5 runs (144 to 148 atoms): 226 to 561 s each on 16 vCPUs (AMD EPYC).", "r²SCAN+rVV10 single point in our DFT code, with a search for lower electronic states, 8 runs (144 to 148 atoms): 111 to 275 s each on 16 vCPUs (AMD EPYC).", "search for the step's paths with the learned potential PET-MAD and D3(BJ), 2 runs (148 to 161 atoms): 2,745 to 3,043 s each on 16 vCPUs (AMD EPYC, Intel Xeon).", "r²SCAN+rVV10 relaxation of a molecule in our DFT code, with the learned potential PET-MAD choosing the steps (4 atoms): 14 s on 8 vCPUs (AMD EPYC).", "r²SCAN+rVV10 single point of a molecule in our DFT code, with a search for lower electronic states (4 atoms): 15 s on 8 vCPUs (AMD EPYC).", "r²SCAN+rVV10 search for saddles and their ends in our DFT code, with the learned potential PET-MAD choosing the steps (148 atoms): 3,149 s on 16 vCPUs (AMD EPYC).", "rev-vdW-DF2 single point of a molecule in our DFT code, with a search for lower electronic states (4 atoms): 11 s on 8 vCPUs (AMD EPYC).", "RPBE single point of a molecule in our DFT code, with a search for lower electronic states (4 atoms): 7 s on 8 vCPUs (AMD EPYC).", "HSE06-D3(BJ) single point of a molecule in our DFT code, with a search for lower electronic states (4 atoms): 12 s on 8 vCPUs (AMD EPYC).", "rev-vdW-DF2 single point in our DFT code, with a search for lower electronic states (144 atoms): 128 s on 16 vCPUs (AMD EPYC).", "RPBE single point in our DFT code, with a search for lower electronic states (144 atoms): 79 s on 16 vCPUs (AMD EPYC).", "HSE06-D3(BJ) single point in our DFT code, with a search for lower electronic states (144 atoms): 24 s on one H200.", "rev-vdW-DF2 single points on 3 structures in our DFT code, with a search for lower electronic states (148 atoms): 399 s on 16 vCPUs (Intel Xeon).", "RPBE single points on 3 structures in our DFT code, with a search for lower electronic states (148 atoms): 367 s on 16 vCPUs (AMD EPYC).", "HSE06-D3(BJ) single points on 3 structures in our DFT code, with a search for lower electronic states (148 atoms): 63 s on one H200.", "r²SCAN+rVV10 force constants by finite differences in our DFT code, 4 runs (144 to 148 atoms): 926 to 2,310 s each on 16 vCPUs (AMD EPYC).", "r²SCAN+rVV10 force constants by finite differences in our DFT code (4 atoms): 38 s on 8 vCPUs (AMD EPYC)."]}